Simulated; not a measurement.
{"title": "On α-PdCl₂(110), one Pd atom takes 1 I in exchange for the surface's halide", "sort": "ligand exchange", "process": "A model of a step in thermal atomic layer etching. Materials and reagents are varied systematically, so this pair needn't be a known or workable etch.", "surface": "α-PdCl₂(110). The reacting atom is one of the top Pd atoms, chosen for its low coordination. It starts with 4 Cl as neighbours, of which no Cl is terminal.", "notation": "Each energy is that of its equation's right side less the left, so it's negative where energy is released. What isn't in square brackets is a gas.", "series": [{"series": "On chlorides, heavier halides and chlorinated surfaces, a metal atom takes 1 I in exchange for the surface's halide", "what_changes": "the surface", "here": "α-PdCl₂(110)"}, {"series": "On α-PdCl₂(110), one Pd atom takes 1 of an anionic ligand in exchange for the surface's halide", "what_changes": "the ligand", "here": "I"}, {"series": "On α-PdCl₂(110), one Pd atom takes one I after another", "what_changes": "their number", "here": 1}], "method": {"slab": "The slab was cut from the crystal, at r²SCAN+rVV10's lattice, as a stoichiometric and nonpolar one whose ending the learned potential PET-MAD chose. Both its sides were relaxed in r²SCAN+rVV10 before its lowest atoms were held. For this record DFT relaxed all but the 20 held atoms of the slab's 72 (Pd₂₄Cl₄₈), in a periodic cell of 13.30 by 13.30 Å at 61° (1.55 nm²) that is 30 Å high.", "dft": "Plane-wave PAW DFT in our DFT code, with a cutoff of 570 eV (around which the plane waves fade out), a 2×2 mesh of k-points shifted from Γ by 0.5 and 0.5 of a step, Gaussian smearing of 0.02 eV and a dipole correction. Each gas is one molecule in a box, at the same cutoff. Structures were converged on r²SCAN+rVV10's own forces, to 0.03 eV/Å unless a doubt says otherwise, by our optimiser, in which a learned potential only chooses the next point. Each energy is then a single point with a search for lower electronic states, magnetic ones included. The values in HSE06-D3(BJ), rev-vdW-DF2 and RPBE are such single points on r²SCAN+rVV10's structures, and not those methods' own minima or saddles. RPBE has no dispersion term, so can put a state that dispersion binds, as it does a large adsorbed molecule, far too high.", "search": "Each changed surface was searched with the potential PET-MAD-S 1.6, learned from r²SCAN without spin, with D3(BJ) added, in 144 to 624 relaxations from random starts, short hot dynamics, ligands placed anew and hops of anions. Only forms in which every ligand is whole and bonded to the reacting atom, and no other metal atom has moved by over 1.6 Å, were counted. Those counts include a deeper search, from new starts and with more moves of anions, for the surface without its Pd atom and 2 Cl. The vacancy was also searched without the limit on moves. Molecules' shapes and spins were searched with the learned potential OrbMol-v2. DFT relaxed the lowest one or few of each, and its own lowest is given. A lower form may exist.", "crystal": "The bulk crystal is PdCl₂ in the space group Pnnm, relaxed in r²SCAN+rVV10, with a 6×2×6 mesh of k-points."}, "known_errors": ["This sort missed our check against the temperatures at which chlorosilanes and TiCl₄ begin to etch fluoride powders, which tests only an order. Over 17 cases, the energy of an atom's whole removal from one flat face in r²SCAN+rVV10 put 28 of 38 like pairs (74%) in the measured order, where the mark was 75% and chance gives 50%. Those cases rest on seven slabs, and no other ligand or sort of surface was tested.", "A search with twice the effort and another seed led DFT to a form of one of the changed surfaces over 0.1 eV lower in 11 of 46 repeated cases (by up to 1.33 eV). Those repeats were made without any deeper search. On halides, slabs with 1.5 to 2.1 times the atoms changed 12 cases' energies by 0.076 eV on average (2.1% of their mean size), and by at most 0.22. VASP, on the same structures and where it found the same total moments, changed 26 cases' energies by 0.035 eV on average (1.3% of their mean size), and by at most 0.18. A finer k-mesh changed 24 cases' energies by 0.007 eV on average (0.2% of their mean size), and by at most 0.08.", "With two or more ligands on the atom, one search alone can miss a far lower form. ", "Molecules and crystals passed our check of the changes between like cases, against measured or tabulated enthalpies, which include the vibrations that these energies lack. r²SCAN+rVV10's mean errors, with their shares of the enthalpies' mean size, were 0.17 eV (5%) for 19 sublimations of halides, 0.10 eV (9%) for 13 gaseous dimers and adducts, 0.31 eV (33%) for 9 gas reactions that each exchange two to four F for Cl (half of it from InF₃ alone) and 0.33 eV (35%) for 4 reactions that form gaseous acetylacetonates. In the first two groups its values mostly lie above the enthalpies. On r²SCAN+rVV10's structures the four shares were 4, 8, 50 and 52% in HSE06-D3(BJ); 11, 10, 39 and 46% in rev-vdW-DF2; 43, 42, 41 and 53% in RPBE; 4, 5, 35 and 24% in ωB97M-V.", "Energies are electronic ones, extrapolated to no smearing, with no zero-point, thermal or entropy terms and no spin–orbit coupling. They hold for this slab and coverage, and the slab's size wasn't varied for this case.", "These are differences between minima. No barrier was calculated, nor any decomposition of the ligands, and each gas is the one written molecule, though some would condense or form larger ones."], "values": [{"quantity": "energy to take up the last ligand from its acid", "definition": "[the starting surface] + HI → [the surface with 1 I on its Pd atom and 1 Cl fewer] + HCl", "eV": {"r²SCAN+rVV10": -0.59, "HSE06-D3(BJ)": -0.74, "rev-vdW-DF2": -0.59, "RPBE": -0.56}, "agreement": "The 3 methods with dispersion agree on the sign, and span 0.15 eV, or 25% of r²SCAN+rVV10's value. RPBE, without dispersion, has the same sign as r²SCAN+rVV10."}, {"quantity": "energy for the atom to leave with its ligands", "definition": "[the surface with 1 I on its Pd atom and 1 Cl fewer] → [the surface without its Pd atom and 2 Cl] + PdClI", "eV": {"r²SCAN+rVV10": 5.24, "HSE06-D3(BJ)": 5.78, "rev-vdW-DF2": 4.62, "RPBE": 2.32}, "agreement": "The 3 methods with dispersion agree on the sign, and span 1.16 eV, or 22% of r²SCAN+rVV10's value. RPBE, without dispersion, has the same sign as r²SCAN+rVV10."}, {"quantity": "energy for the atom to leave as its plain halide", "definition": "[the starting surface] → [the surface without its Pd atom and 2 Cl] + PdCl₂", "eV": {"r²SCAN+rVV10": 5.25, "HSE06-D3(BJ)": 5.58, "rev-vdW-DF2": 4.62, "RPBE": 2.37}, "agreement": "The 3 methods with dispersion agree on the sign, and span 0.96 eV, or 18% of r²SCAN+rVV10's value. RPBE, without dispersion, has the same sign as r²SCAN+rVV10."}, {"quantity": "energy of the whole removal from this site", "definition": "[the starting surface] + HI → [the surface without its Pd atom and 2 Cl] + PdClI + HCl", "eV": {"r²SCAN+rVV10": 4.65, "HSE06-D3(BJ)": 5.05, "rev-vdW-DF2": 4.02, "RPBE": 1.76}, "agreement": "The 3 methods with dispersion agree on the sign, and span 1.03 eV, or 22% of r²SCAN+rVV10's value. RPBE, without dispersion, has the same sign as r²SCAN+rVV10."}, {"quantity": "energy of the vacancy's healing", "definition": "[the surface without its Pd atom and 2 Cl] → [the surface without its Pd atom and 2 Cl, with its other metal atoms free to change sites]", "eV": {"r²SCAN+rVV10": -1.26, "HSE06-D3(BJ)": -1.17, "rev-vdW-DF2": -1.23, "RPBE": -1.37}, "agreement": "The 3 methods with dispersion agree on the sign, and span 0.09 eV, or 7% of r²SCAN+rVV10's value. RPBE, without dispersion, has the same sign as r²SCAN+rVV10."}, {"quantity": "energy of the whole removal from the bulk crystal", "definition": "[one Pd atom's share of the bulk crystal] + HI → PdClI + HCl", "eV": {"r²SCAN+rVV10": 2.36, "HSE06-D3(BJ)": 2.5, "rev-vdW-DF2": 2.09, "RPBE": 0.86}, "agreement": "The 3 methods with dispersion agree on the sign, and span 0.41 eV, or 17% of r²SCAN+rVV10's value. RPBE, without dispersion, has the same sign as r²SCAN+rVV10."}], "notes": ["For PdClI, a form whose total moment is 2 μB smaller lies only 0.10 eV higher in r²SCAN+rVV10. The other methods didn't calculate it.", "For PdCl₂, a form whose total moment is 2 μB smaller lies only 0.21 eV higher in r²SCAN+rVV10. The other methods didn't calculate it.", "The energies of leaving and removal are to the vacancy at the atom's own site. Adding the energy of healing gives them once its neighbours have moved."], "states": {"about": "All of these are r²SCAN+rVV10's, unless a key names another method. An atom's number is its place in the cell, and a bonded neighbour is any atom within about 1.3 times the sum of the covalent radii. Atoms' moments are Hirshfeld's. A slab's gap and edges are those of the whole thin slab at its k-points, surface states and underside included, so they aren't the material's own. Those points omit Γ, so they can overstate even the slab's gap, and serve only to compare states. Where a molecule has no bound empty level, its LUMO is a state of its box. The dipole is the whole cell's, and is positive where its positive end is on top. Numbers differ from state to state. Positions are those of the reacting atom, its ligands and their bonded neighbours, or of the atoms around a vacancy, with the vacuum along +z.", "each": [{"state": "the starting surface", "formula": "Pd₂₄Cl₄₈", "bonded_neighbours_Å": {"Pd15": "Cl58 2.31, Cl59 2.31, Cl60 2.31, Cl69 2.31"}, "bonds_that_tie_it_to_the_surface_Å": {"Pd15": [2.31, 2.31, 2.31, 2.31]}, "bader_charges_e": {"Pd15": 0.69}, "gap_eV": {"r²SCAN+rVV10": 1.17, "HSE06-D3(BJ)": 2.55}, "band_edges_from_the_vacuum_eV": {"r²SCAN+rVV10": {"highest_filled": -6.67, "lowest_empty": -5.5}, "HSE06-D3(BJ)": {"highest_filled": -7.51, "lowest_empty": -4.96}}, "dipole_e_Å": 0.0, "positions_Å": "Pd15 13.48 4.01 14.07; Cl58 12.97 1.76 14.23; Cl59 11.26 4.66 14.22; Cl60 13.98 6.27 14.00; Cl69 15.70 3.36 14.00"}, {"state": "the surface with 1 I on its Pd atom and 1 Cl fewer", "formula": "Pd₂₄ICl₄₇", "bonded_neighbours_Å": {"Pd15": "Cl58 2.31, Cl68 2.32, Cl59 2.35, I72 2.56"}, "bonds_that_tie_it_to_the_surface_Å": {"Pd15": [2.31, 2.32, 2.35]}, "ligands'_bonds_to_metal_atoms_Å": ["I: I72–Pd15 2.56, I72–Pd22 2.56"], "rise_from_its_starting_place_Å": 0.1, "bader_charges_e": {"Pd15": 0.55, "I72": 0.07}, "gap_eV": {"r²SCAN+rVV10": 1.1, "HSE06-D3(BJ)": 2.35}, "band_edges_from_the_vacuum_eV": {"r²SCAN+rVV10": {"highest_filled": -6.56, "lowest_empty": -5.46}, "HSE06-D3(BJ)": {"highest_filled": -7.27, "lowest_empty": -4.92}}, "dipole_e_Å": 0.04, "positions_Å": "Pd15 13.46 4.07 14.17; Pd22 15.24 1.06 14.17; Cl58 11.25 4.73 14.11; Cl59 14.02 6.33 13.85; Cl68 15.66 3.34 14.27; I72 12.80 1.65 14.66"}, {"state": "HI", "formula": "HI", "bonded_neighbours_Å": {"H1": "I2 1.61"}, "bader_charges_e": {"H1": -0.06, "I2": 0.06}}, {"state": "HCl", "formula": "HCl", "bonded_neighbours_Å": {"H1": "Cl2 1.28"}, "bader_charges_e": {"H1": 0.29, "Cl2": -0.29}}, {"state": "the surface without its Pd atom and 2 Cl", "formula": "Pd₂₃Cl₄₆", "other_starts_relaxed_by_dft_lie_higher_by_eV": [0.06, 0.14, 0.23, 0.41], "bonded_neighbours_Å": {"Cl57": "Pd16 2.24", "Cl66": "Pd21 2.24", "Pd16": "Cl57 2.24, Cl60 2.31, Cl59 2.38, Cl41 2.42", "Pd21": "Cl66 2.24, Cl65 2.31, Cl62 2.38, Cl40 2.42"}, "gap_eV": {"r²SCAN+rVV10": 0.56, "HSE06-D3(BJ)": 1.68}, "dipole_e_Å": -0.51, "positions_Å": "Pd16 12.09 7.14 13.87; Pd21 15.55 1.28 13.87; Cl57 14.22 6.67 14.40; Cl66 16.16 3.37 14.40"}, {"state": "PdClI", "formula": "PdICl", "other_starts_relaxed_by_dft_lie_higher_by_eV": [0.1], "bonded_neighbours_Å": {"Pd1": "Cl2 2.20, I3 2.46"}, "bader_charges_e": {"Pd1": 0.46, "Cl2": -0.38, "I3": -0.08}, "moments_muB": {"molecule": 2.0, "Pd1": 0.99, "I3": 0.61, "Cl2": 0.4}, "homo_lumo_gap_eV": {"r²SCAN+rVV10": 0.78, "HSE06-D3(BJ)": 1.83}, "positions_Å": "Pd1 7.95 8.39 7.98; Cl2 7.01 6.42 7.66; I3 9.00 10.57 8.34"}, {"state": "PdCl₂", "formula": "PdCl₂", "other_starts_relaxed_by_dft_lie_higher_by_eV": [0.21], "bonded_neighbours_Å": {"Pd1": "Cl2 2.18, Cl3 2.18"}, "bader_charges_e": {"Pd1": 0.68, "Cl3": -0.34}, "moments_muB": {"molecule": 2.0, "Pd1": 1.11, "Cl2": 0.44, "Cl3": 0.44}}, {"state": "the surface without its Pd atom and 2 Cl, with its other metal atoms free to change sites", "formula": "Pd₂₃Cl₄₆", "other_starts_relaxed_by_dft_lie_higher_by_eV": [0.2], "bonded_neighbours_Å": {"Pd7": "Cl54 2.34, Cl42 2.34, Cl66 2.35, Cl57 2.35", "Cl66": "Pd21 2.31, Pd7 2.35", "Cl57": "Pd16 2.31, Pd7 2.35", "Pd21": "Cl66 2.31, Cl40 2.32, Cl62 2.32, Cl65 2.35", "Pd16": "Cl57 2.31, Cl41 2.32, Cl59 2.32, Cl60 2.35"}, "gap_eV": {"r²SCAN+rVV10": 1.15, "HSE06-D3(BJ)": 2.52}, "dipole_e_Å": -0.06}]}, "run_times": ["r²SCAN+rVV10 relaxation in our DFT code, with the learned potential PET-MAD choosing the steps, 9 runs (69 to 72 atoms): 73 to 233 s each on 16 vCPUs (AMD EPYC, Intel Xeon).", "r²SCAN+rVV10 single point in our DFT code, with a search for lower electronic states, 9 runs (69 to 72 atoms): 281 to 812 s each on 16 vCPUs (AMD EPYC, Intel Xeon 6975P-C).", "search for low forms with the learned potential PET-MAD and D3(BJ), 5 runs (69 to 72 atoms): 975 to 2,567 s each on 16 vCPUs (AMD EPYC, Intel Xeon).", "search for low forms with the learned potential PET-MAD and D3(BJ) (72 atoms): 935 s on 32 vCPUs (AMD EPYC).", "rev-vdW-DF2 single point in our DFT code, with a search for lower electronic states, 4 runs (69 to 72 atoms): 170 to 566 s each on 16 vCPUs (AMD EPYC, Intel Xeon).", "RPBE single point in our DFT code, with a search for lower electronic states, 4 runs (69 to 72 atoms): 154 to 461 s each on 16 vCPUs (AMD EPYC, Intel Xeon).", "HSE06-D3(BJ) single point in our DFT code, with a search for lower electronic states, 2 runs (69 to 72 atoms): 30 to 31 s each on one H200.", "HSE06-D3(BJ) single point in our DFT code, with a search for lower electronic states, 2 runs (69 to 72 atoms): 35 to 82 s each on one H100.", "search for a molecule's low forms with the learned potential OrbMol-v2, 4 runs (2 to 3 atoms): 9 to 14 s each on 8 vCPUs (AMD EPYC, Intel Xeon).", "r²SCAN+rVV10 relaxation of a molecule in our DFT code, with the learned potential OrbMol-v2 choosing the steps, 6 runs (2 to 3 atoms): 12 to 123 s each on 16 vCPUs (AMD EPYC, Intel Xeon).", "r²SCAN+rVV10 single point of a molecule in our DFT code, with a search for lower electronic states, 6 runs (2 to 3 atoms): 37 to 357 s each on 8 vCPUs (AMD EPYC, Intel Xeon).", "rev-vdW-DF2 single point of a molecule in our DFT code, with a search for lower electronic states, 4 runs (2 to 3 atoms): 21 to 80 s each on 8 vCPUs (AMD EPYC, Intel Xeon).", "RPBE single point of a molecule in our DFT code, with a search for lower electronic states, 4 runs (2 to 3 atoms): 9 to 44 s each on 8 vCPUs (AMD EPYC, Intel Xeon).", "HSE06-D3(BJ) single point of a molecule in our DFT code, with a search for lower electronic states, 2 runs (2 atoms): 17 to 23 s each on 8 vCPUs (AMD EPYC).", "ωB97M-V single point of a molecule in our DFT code, with a search for lower electronic states, 2 runs (2 atoms): 60 to 90 s each on 8 vCPUs (AMD EPYC).", "HSE06-D3(BJ) single point of a molecule in our DFT code, with a search for lower electronic states (3 atoms): 16 s on one H100.", "ωB97M-V single point of a molecule in our DFT code, with a search for lower electronic states (3 atoms): 69 s on one H100.", "HSE06-D3(BJ) single point of a molecule in our DFT code, with a search for lower electronic states (3 atoms): 18 s on one H200.", "ωB97M-V single point of a molecule in our DFT code, with a search for lower electronic states (3 atoms): 37 s on one H200.", "r²SCAN+rVV10 single point of the bulk crystal in our DFT code, with a search for lower electronic states (6 atoms): 10 s on 16 vCPUs (AMD EPYC).", "rev-vdW-DF2 single point of the bulk crystal in our DFT code, with a search for lower electronic states (6 atoms): 7 s on 16 vCPUs (AMD EPYC).", "RPBE single point of the bulk crystal in our DFT code, with a search for lower electronic states (6 atoms): 5 s on 16 vCPUs (AMD EPYC).", "HSE06-D3(BJ) single point of the bulk crystal in our DFT code, with a search for lower electronic states (6 atoms): 12 s on one H200."]}